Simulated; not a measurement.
{"formula": "BaMoO4", "space_group": "I4_1/a", "property": "electric field gradients and quadrupole couplings", "method": {"name": "r²SCAN", "program": "dft", "known_error": "In our tests on 74 crystals, 83 quadrupole couplings of various elements lay typically 10% from the measured ones, and within 25% four times in five, though small ones can be far off."}, "notes": ["The gradients are for atoms at rest. Vzz is the tensor's principal value of largest size. A coupling is the size of eQVzz/h, for the isotope's tabulated quadrupole moment Q (Stone, IAEA, INDC(NDS)-0833, 2021).", "The remaining notes are on the crystal's structure and ground state.", "In a wide-gap oxide of Ti, V, Nb, Ta, Mo or W, the gap in r²SCAN is typically 0 to 15% below the measured edge of absorption, by our tests."], "caution": "The crystal's structure or ground state is in some doubt; see the notes after the results.", "structure": {"origin_choice": 2, "cell": {"a": 5.615, "c": 12.761}, "sites": [["Ba", "4a", 0, 0.25, 0.125], ["Mo", "4b", 0, 0.25, 0.625], ["O", "16f", 0.1209, 0.0177, 0.7025]], "relaxed_in": "r²SCAN", "starting_structure": "a measured one from the Crystallography Open Database"}, "values": {"sites": {"Ba": {"Vzz_1e21_V_per_m2": -5.86, "asymmetry": 0.0, "isotope": "137Ba", "quadrupole_coupling_size_MHz": 33.5, "highest_NQR_line_MHz": 16.7}, "Mo": {"Vzz_1e21_V_per_m2": 3.71, "asymmetry": 0.0, "isotope": "95Mo", "quadrupole_coupling_size_MHz": 1.97, "highest_NQR_line_MHz": 0.591}, "O": {"Vzz_1e21_V_per_m2": 2.12, "asymmetry": 0.33, "Vzz_axis": "towards a neighbouring Mo", "isotope": "17O", "quadrupole_coupling_size_MHz": 1.31, "highest_NQR_line_MHz": 0.386}}}, "measured": ["The measured quadrupole coupling of its Mo atoms is 1.68 MHz, for ⁹⁵Mo (quoted by Sen et al., The Journal of Physical Chemistry C, 2025)."], "ground_state": {"method": "r²SCAN", "program": "dft", "energy_above_hull_meV_per_atom": 0, "magnetic_order": "none"}, "notes_on_the_results": {"notes": ["By Löwdin's projections, O's p orbital along the axis of Vzz holds 1.54 electrons, and the two across it 1.64 each on average. These counts move charge from anions to cations, so they compare only between sites with like neighbours, and to about 0.03 electron. So small an imbalance says little about the gradient.", "The remaining notes are on the crystal's structure and ground state.", "Learned potentials relaxed some other structures of this formula and put them higher, and DFT didn't calculate them, so one may still be lower."]}, "run_times": {"this_property": ["r²SCAN single point with electric field gradients (12 atoms, 200 k-points): 12 s on 4 vCPUs (Intel Xeon).", "r²SCAN single point (12 atoms, 200 k-points): 22 s on 4 vCPUs (Intel Xeon).", "Together these used 2.3 vCPU-minutes."]}}